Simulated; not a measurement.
{"formula": "Sr2NiCuSn4", "space_group": "Amm2", "property": "Bader charges", "method": {"name": "r²SCAN, with Bader's analysis of the density", "program": "our DFT code", "known_error": "In our tests on over 100 crystals, our DFT code's and VASP's mean charges of an element differed by 0.01 e in the median, and by about 0.3 e at most, in perchlorates, where our DFT code's match a calculation with all the electrons."}, "notes": ["Sites are numbered by element in the order of the structure's list, and are given only where an element's atoms differ by 0.05 e or more.", "A Bader charge is not an oxidation state: in a salt it's usually smaller, and in an alloy it also counts how the atoms share the space.", "Our own script averages the atoms' charges, and gives any maximum of the density on a bond between two like atoms of a non-metal or metalloid to those atoms.", "Electrons between the atoms, as in an electride, count as an atom's unless the density has a maximum there.", "The values leave out spin–orbit coupling."], "structure": {"cell": {"a": 4.527, "b": 4.613, "c": 19.057}, "sites": [["Sr", "2a", 0, 0, 0], ["Sr", "2b", 0.5, 0, 0.2188], ["Ni", "2a", 0, 0, 0.7918], ["Cu", "2b", 0.5, 0, 0.4347], ["Sn", "2a", 0, 0, 0.3588], ["Sn", "2a", 0, 0, 0.6591], ["Sn", "2b", 0.5, 0, 0.5691], ["Sn", "2b", 0.5, 0, 0.8579]], "relaxed_in": "r²SCAN", "starting_structure": "a calculated one from the Open Quantum Materials Database"}, "values": {"mean_charges_e": {"Sr": 1.38, "Ni": -0.59, "Cu": -0.47, "Sn": -0.43}, "charges_of_unlike_sites_e": {"Sn1": -0.17, "Sn2": -0.65, "Sn3": -0.73, "Sn4": -0.15}, "mean_basin_volumes_Å3": {"Sr": 20.0, "Ni": 18.1, "Cu": 18.8, "Sn": 30.5}}, "ground_state": {"method": "r²SCAN", "program": "our DFT code", "energy_above_hull_meV_per_atom": 0, "magnetic_order": "none"}, "run_times": {"this_property": ["Our DFT code, r²SCAN single point with Bader charges (8 atoms, 448 k-points): 55 s on 4 vCPUs (AMD EPYC)."]}}